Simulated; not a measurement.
{"formula": "Ca2CoSi2O7", "space_group": "P-42_1m", "property": "effective masses", "method": {"name": "r²SCAN+U without spin–orbit coupling or phonons, as the bare bands' conductivity masses, averaged over each edge's carriers at 300 K", "program": "The DFT code and BoltzTraP2 26.3.1"}, "notes": ["A carrier's mass is the harmonic mean over directions.", "The distance to the next band is the least at one k-point, among the states within 0.1 eV of the edge.", "The moments are held in their order, which a real crystal may have lost at 300 K. Another order, even of nearly the same energy, can halve or double a heavy mass.", "Values are capped at 50 mₑ. A heavier mass is only rough, and the interpolation's noise can make it far too light.", "These masses can depend strongly on the U, and with the same U two codes differed by a quarter in one of our tests. Real carriers in such a crystal may hop as small polarons, which are left out.", "The remaining notes are on the crystal's structure and ground state.", "In our tests on oxides, the gap in r²SCAN with a U missed measured ones by 0.5 eV on average, and was about as often too wide as too narrow.", "r²SCAN+U can choose the wrong magnetic order, or give one to a crystal that really has none."], "caution": "Some of these results are doubtful; see the notes after them.", "values": {"electron_mass_mₑ": 0.5, "electron_masses_by_direction_mₑ": {"in the ab plane": 0.48, "along c": 0.55}, "electron_density_of_states_mass_mₑ": 0.49, "effective_density_of_conduction_states_at_300_K_per_cm3": 8.7e+18, "conduction_bottom_at": "Γ", "distance_to_the_next_conduction_band_of_its_spin_eV": 0.56, "hole_mass_mₑ": 22, "hole_masses_by_direction_mₑ": {"in the ab plane": 16, "along c": "over 50"}, "hole_density_of_states_mass_mₑ": 15, "effective_density_of_valence_states_at_300_K_per_cm3": 1.4e+21, "valence_top_at": "M", "distance_to_the_next_valence_band_of_its_spin_eV": 0.18}, "structure": {"cell": {"a": 7.832, "c": 5.003}, "sites": [["Ca", "4e", 0.1692, 0.6692, 0.4992], ["Co", "2a", 0, 0, 0], ["Si", "4e", 0.3592, 0.8592, 0.0699], ["O", "2c", 0, 0.5, 0.8147], ["O", "4e", 0.3571, 0.8571, 0.7506], ["O", "8f", 0.0817, 0.1863, 0.7755]], "relaxed_in": "r²SCAN+U (U = 2.3 eV on Co)", "starting_structure": "a calculated one from the Materials Project"}, "ground_state": {"method": "r²SCAN+U", "program": "dft", "energy_above_hull_meV_per_atom": 15, "magnetic_order": "antiferromagnetic"}, "notes_on_the_results": {"notes": ["Holes, whose edge lies at M: 16.3 mₑ in the ab plane and 85 along c, with a harmonic mean of 22.3. Their density-of-states mass, with all bands and valleys, is 14.9 mₑ. At the edge's own wavevector, the next band of its spin lies 0.28 eV lower. Among the states within 0.1 eV of the edge, that vertical distance falls to about 0.18 eV."], "on_the_method": {"known_error": "We have no test on magnets or on bands as narrow as its holes', whose masses depend strongly on the functional and the U, and whose real carriers often hop as small polarons."}}, "run_times": {"this_property": ["r²SCAN+U single point with band energies, 6 runs (24 atoms, 128 k-points, spin-polarised): from 25 s (bands at 21 k-points) to 3.8 min (bands at 320 k-points) on 16 vCPUs (AMD EPYC), summing to 11 min.", "BoltzTraP2, band interpolation and Boltzmann transport (24 atoms, 6 bands, 204 irreducible k-points): 8 s on 4 vCPUs (AMD EPYC).", "Together these used 2.8 vCPU-hours."]}}